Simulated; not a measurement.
{"formula": "VP2O6", "space_group": "C2/c", "property": "altermagnetism and spin splitting", "method": {"name": "r²SCAN+U (U = 1 eV on V)", "program": "dft", "known_error": "Its classing of a given order agreed with a second analysis for all 137 antiferromagnets in our tests, so it is as sure as the calculated order and structure."}, "notes": ["The remaining notes are on the crystal's structure and ground state.", "In our tests on oxides, the gap in r²SCAN with a U missed measured ones by 0.5 eV on average, and was about as often too wide as too narrow.", "r²SCAN+U can choose the wrong magnetic order, or give one to a crystal that really has none."], "caution": "The crystal's structure or ground state is in some doubt; see the notes after the results.", "values": {"is_altermagnet": false, "largest_spin_moment_within_a_sphere_μB": 2.24}, "structure": {"cell": {"a": 9.903, "b": 8.915, "c": 4.987, "beta": 107.14}, "sites": [["V", "4e", 0, 0.1018, 0.25], ["P", "8f", 0.21, 0.4094, 0.2341], ["O", "8f", 0.1314, 0.0757, 0.6728], ["O", "8f", 0.1481, 0.2576, 0.1941], ["O", "8f", 0.1476, 0.4973, 0.4519]], "relaxed_in": "r²SCAN+U (U = 1 eV on V)", "starting_structure": "a calculated one from the Alexandria database"}, "ground_state": {"method": "r²SCAN+U", "program": "dft", "energy_above_hull_meV_per_atom": 16, "magnetic_order": "antiferromagnetic"}, "notes_on_the_results": {"notes": ["In the calculated order, spins are opposed in all of the V–V pairs at 3.08 Å. The real crystal's pattern can be another.", "It isn't an altermagnet, since a translation takes one spin's atoms to the other's, which makes the two spins' bands the same at every k-point. None of the orders that were searched is one.", "The remaining notes are on the crystal's structure and ground state.", "Learned potentials relaxed some other structures of this formula and put them higher, and DFT didn't calculate them, so one may still be lower."]}}